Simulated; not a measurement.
{"formula": "Hf6TaSn", "space_group": "Pm-3", "property": "relaxed structure and formation energy", "method": {"name": "r²SCAN", "program": "dft", "known_error": "On alloys and other crystals with few anions or none in our tests, it missed measured formation enthalpies by 0.05 eV per atom and volumes by 1.5% on average. Its competing phases and elements may have used any of our builds. Put on one zero, their energies agreed within 0.13 meV per atom in nine of ten, but about one magnetic run in fifty ended in another state."}, "notes": ["A learned potential took the relaxation's first steps, and DFT finished it. No distortion of lower symmetry was looked for, except any that an order of spins or orbitals brings, so the crystal may be unstable against one.", "The values with spin–orbit coupling rest on a further run, with no atom moved. All the others leave it out.", "The hull is built from a list of measured and predicted phases of these elements, in the same method. Most of those were relaxed by a learned potential and then loosely by DFT, which in a few left the potential's cell as it was.", "In our tests the cohesive energies of 22 transition metals missed by 0.4 eV per atom on average, and a compound carries its elements' errors in proportion.", "The states at the Fermi level are averaged over about 0.1 eV.", "The formation energy is relative to hcp Hf, bcc Ta and grey Sn.", "Our list of phases has no other structure of this formula, so none was compared.", "r²SCAN puts grey tin, the reference for Sn, about 0.1 eV per atom too far below white tin, the metal (against the real difference in Mehl et al., arXiv:2010.07168). So a metal's formation energy can be about 0.1 eV too high for each Sn atom, as our fit to measured intermetallics also finds, with a wide scatter. That changes its energy above the hull only where elemental Sn is a competing phase."], "values": {"formation_energy_eV_per_atom": -0.057, "energy_above_hull_meV_per_atom": 89, "cohesive_energy_eV_per_atom": 6.23, "band_gap_eV": 0.0, "states_at_fermi_level_per_eV_per_atom": 1.18, "unenhanced_sommerfeld_coefficient_mJ_per_K2_per_mol_of_atoms": 2.78, "density_g_per_cm3": 13.23, "volume_Å3_per_atom": 21.51, "magnetic_order": "none", "formation_energy_with_spin_orbit_eV_per_atom": -0.058, "band_gap_with_spin_orbit_eV": 0.0, "states_at_fermi_level_with_spin_orbit_per_eV_per_atom": 1.2, "dimensions_of_bonding": 3, "is_polar": false, "nearest_neighbours_Å": {"Hf–Hf": 2.72, "Hf–Ta": 3.1, "Hf–Sn": 3.12}, "neighbours": {"Hf": "10 Hf (1 at 2.72, 1 at 2.84 and 8 at 3.41 Å), 2 Ta at 3.10 Å and 2 Sn at 3.12 Å", "Ta": "12 Hf at 3.10 Å [icosahedron]", "Sn": "12 Hf at 3.12 Å [icosahedron]"}, "lowest_mixture_of_other_formulas": [{"formula": "Hf", "share_of_atoms": 0.542}, {"formula": "Hf5Sn3", "space_group": "P6_3/mcm", "share_of_atoms": 0.333, "formation_energy_eV_per_atom": -0.433, "structure_is_from": "the Materials Project"}, {"formula": "Ta", "space_group": "P-42_1m", "share_of_atoms": 0.125, "formation_energy_eV_per_atom": -0.01, "lies_below_the_elements_reference": true, "structure_is_from": "the Materials Project"}], "energy_above_that_mixture_meV_per_atom": 89}, "structure": {"cell": {"a": 5.562}, "sites": [["Hf", "6f", 0.2448, 0, 0.5], ["Ta", "1a", 0, 0, 0], ["Sn", "1b", 0.5, 0.5, 0.5]], "relaxed_in": "r²SCAN", "before_relaxation": {"source": "a calculated one from the Alexandria database", "space_group": "Pm-3", "cell": {"a": 5.57}, "sites": [["Hf", "6f", 0.2454, 0, 0.5], ["Ta", "1a", 0, 0, 0], ["Sn", "1b", 0.5, 0.5, 0.5]]}}, "notes_on_the_results": {"notes": ["No lower state came from starting with parallel or opposed spins."]}, "run_times": {"relaxation_and_ground_state": ["The learned potential PET-MAD, first guess at the structure, which DFT may not use (8 atoms): 11 s on 4 vCPUs (AMD EPYC).", "r²SCAN single point, 12 runs (8 atoms): from 9 s (256 k-points, light settings) to 60 s (250 k-points, spin-polarised, light settings) on 4 vCPUs (Intel Xeon), summing to 5.2 min.", "r²SCAN single point, 5 runs (16 atoms, spin-polarised, light settings): from 24 s (5×5×5 k-mesh) to 1.7 min (128 k-points) on 16 vCPUs (Intel Xeon), summing to 3.8 min.", "r²SCAN relaxation (8 atoms, 250 k-points, 4 steps): 18 s on 4 vCPUs (Intel Xeon).", "r²SCAN single point with band energies (8 atoms, 250 k-points, bands at 98 k-points): 28 s on 4 vCPUs (Intel Xeon).", "r²SCAN single point with density of states (8 atoms, 108 k-points, 864-point k-mesh for the density of states): 20 s on 4 vCPUs (Intel Xeon).", "r²SCAN+SOC single point with density of states (8 atoms, 108 k-points, 864-point k-mesh for the density of states): 35 s on 16 vCPUs (Intel Xeon).", "Together these used 95 vCPU-minutes."]}}